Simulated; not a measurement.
{"formula": "Sr2BiInS5", "space_group": "Cmc2_1", "property": "spontaneous polarisation and its reversal", "method": {"name": "r²SCAN+rVV10, by the Berry phase along a path from a relaxed non-polar structure, at 0 K", "program": "The DFT code, with our own scripts for that structure, the path, the branch and the barrier", "known_error": "In our tests on 22 ferroelectric phases, the polarisation at 0 K was typically 28% from the one measured at finite temperature and usually too high, by half or more in all five with barriers under 5 meV per atom. At worst it was 6.6 times the measured one in SrBi₂Ta₂O₉ and 3.5 times in Sn₂P₂S₆, or 1.9 and 2.3 times other published values, which we took up only after seeing those misses. No measurement tests the barrier or the field."}, "notes": ["The polarisation is the change from the reference, a non-polar structure halfway to the reversed crystal, on the one branch that the Berry phase follows over 6 points of a path from there to the crystal, which are interpolated and not relaxed. It is the charge that this route carries, and one that moves other atoms, or turns whole molecules, can give another size or the opposite sign.", "The reference was relaxed with its symmetry held, and is given with its own axes, origin and order of sites.", "The reference is the top of the path. Another route could be easier.", "The ideal field comes from the path's steepest slope of the energy against the polarisation, with the whole crystal turning over at once. Real crystals switch at far lower fields, by moving the walls between domains, if they don't break down first.", "Where a cation has a lone pair, as Pb, Bi and Sn can, r²SCAN can greatly overstate the polar distortion, as it did in PbTiO₃ and Sn₂P₂S₆.", "Spin–orbit coupling, which the path leaves out, may narrow the gap along it, and if it closes the gap the polarisation doesn't hold.", "The remaining notes are on the crystal's structure and ground state.", "Without spin–orbit coupling, the gap in r²SCAN+rVV10 of a compound of Pb, Bi or Po can be far wider than the real one, as it is in PbTe and Bi₂Te₃.", "With spin–orbit coupling a gap in r²SCAN+rVV10 is usually too narrow, so it needn't be nearer the real one than the gap without."], "structure": {"cell": {"a": 4.062, "b": 17.783, "c": 12.427}, "sites": [["Sr", "4a", 0, 0.1101, 0], ["Sr", "4a", 0, 0.1294, 0.3716], ["Bi", "4a", 0, 0.2173, 0.6602], ["In", "4a", 0, 0.4478, 0.2382], ["S", "4a", 0, 0.0447, 0.6245], ["S", "4a", 0, 0.2818, 0.0093], ["S", "4a", 0, 0.316, 0.3207], ["S", "4a", 0, 0.3633, 0.6823], ["S", "4a", 0, 0.4932, 0.9127]], "relaxed_in": "r²SCAN+rVV10", "starting_structure": "a calculated one from the Alexandria database"}, "values": {"spontaneous_polarisation_μC_per_cm2": 30.1, "switching_barrier_upper_bound_meV_per_atom": 119, "polar_well_depth_upper_bound_meV_per_atom": 119, "ideal_switching_field_upper_bound_MV_per_cm": 65.1, "its_components_along_the_axes_μC_per_cm2": {"c": 30.1}, "quanta_between_branches_μC_per_cm2": {"c": 44.4}, "shifts_along_the_polarisation_Å": {"Sr1": 0.37, "Sr2": 0.27, "Bi": 0.0, "In": 0.97, "S1": -0.44, "S2": 0.05, "S3": 0.08, "S4": 0.28, "S5": 0.03}, "reference_band_gap_eV": 0.8, "reference_energy_above_the_crystal_meV_per_atom": 119, "reference_structure": {"space_group": "Cmcm", "cell": {"a": 4.251, "b": 18.629, "c": 11.479}, "sites": [["Sr", "8f", 0, 0.3998, 0.0602], ["Bi", "4c", 0, 0.7275, 0.25], ["In", "4c", 0, 0.0814, 0.25], ["S", "4a", 0, 0, 0], ["S", "4c", 0, 0.5191, 0.25], ["S", "4c", 0, 0.8614, 0.25], ["S", "8f", 0, 0.1865, 0.0954]]}}, "ground_state": {"method": "r²SCAN+rVV10", "program": "dft", "energy_above_hull_meV_per_atom": 0, "magnetic_order": "none"}, "notes_on_the_results": {"notes": ["The shifts of the crystal's sites run from the reference to the crystal, and are measured from the mean of the S atoms. The largest shift in any direction is 1.10 Å, of In.", "The path has a gap at every point that was calculated."]}, "run_times": {"this_property": ["r²SCAN+rVV10 relaxation, 2 runs (18 atoms): 28 s (40 k-points, 2 steps) and 4.0 min (24 k-points, 16 steps) on 16 vCPUs (AMD EPYC).", "r²SCAN+rVV10 single point (18 atoms, 80 k-points): 23 s on 16 vCPUs (AMD EPYC).", "r²SCAN+rVV10 single point with band energies, 2 runs (18 atoms, 80 k-points): 23 s (bands at 11 k-points) and 35 s (bands at 86 k-points) on 16 vCPUs.", "r²SCAN+rVV10 single point with Berry-phase polarisation, 6 runs (18 atoms, 108 k-points): 69 s to 1.8 min each on 16 vCPUs (AMD EPYC), summing to 9.2 min.", "Together these used 4.0 vCPU-hours."]}}